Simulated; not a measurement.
{"formula": "Na3FeF6", "space_group": "P2_1/c", "property": "relaxed structure and formation energy", "method": {"name": "r²SCAN+U (U = 2.5 eV on Fe)", "program": "dft", "known_error": "On oxides and halides with a U in our tests, it missed measured formation enthalpies by 0.03 eV per atom and volumes by 1% on average. Its competing phases and elements may have used any of our builds. Put on one zero, their energies agreed within 0.13 meV per atom in nine of ten, but about one magnetic run in fifty ended in another state."}, "notes": ["A learned potential took the relaxation's first steps, and DFT finished it. No distortion of lower symmetry was looked for, except any that an order of spins or orbitals brings, so the crystal may be unstable against one.", "The hull is built from a list of measured and predicted phases of these elements, in the same method. Most of those were relaxed by a learned potential and then loosely by DFT, which in a few left the potential's cell as it was.", "The energies of the metals with a U, and of O₂, F₂ and Cl₂, each have a shift that is fitted to measured formation enthalpies.", "In our tests on fluorides of Cr and Co, the method favoured the metal's higher valence by about 0.2 eV per metal atom, which bears on the energy above the hull.", "A label such as Na1 counts that element's sites, in the structure's order.", "The formation energy is relative to bcc Na, Fe's fitted energy and F₂'s fitted energy.", "In our tests on five chlorides and bromides, the gap in r²SCAN with a U was up to 1.5 eV too narrow. We have tested no fluoride, whose gap may be several eV too narrow.", "r²SCAN+U can choose the wrong magnetic order, or give one to a crystal that really has none."], "caution": "Some of these results are doubtful; see the notes after them.", "structure": {"cell": {"a": 5.453, "b": 5.727, "c": 9.543, "beta": 124.14}, "sites": [["Na", "2a", 0, 0, 0], ["Na", "4e", 0.2237, 0.0622, 0.7437], ["Fe", "2d", 0.5, 0, 0.5], ["F", "4e", 0.1565, 0.1786, 0.4459], ["F", "4e", 0.2562, 0.7193, 0.4252], ["F", "4e", 0.3945, 0.0589, 0.2717]], "relaxed_in": "r²SCAN+U (U = 2.5 eV on Fe)", "before_relaxation": {"source": "a measured one from the Crystallography Open Database", "space_group": "P2_1", "cell": {"a": 5.514, "b": 5.734, "c": 7.973, "beta": 90.42}, "sites": [["Na", "2a", 0.231, 0, 0.0019], ["Na", "2a", 0.247, 0.57, 0.2488], ["Na", "2a", 0.261, 0.114, 0.4993], ["Fe", "2a", 0.2495, 0.562, 0.7508], ["F", "2a", 0.045, 0.227, 0.2033], ["F", "2a", 0.086, 0.276, 0.8146], ["F", "2a", 0.14, 0.502, 0.5237], ["F", "2a", 0.371, 0.615, 0.9767], ["F", "2a", 0.417, 0.837, 0.674], ["F", "2a", 0.471, 0.875, 0.3062]]}}, "values": {"formation_energy_eV_per_atom": -2.903, "energy_above_hull_meV_per_atom": 0, "band_gap_eV": 4.04, "gap_is_direct": true, "least_direct_gap_eV": 4.04, "density_g_per_cm3": 3.22, "volume_Å3_per_atom": 12.33, "magnetic_order": "antiferromagnetic", "kind_of_order_is_decided_in_this_method": false, "net_moment_μB_per_formula_unit": 0.0, "dimensions_of_bonding": 3, "is_polar": false, "nearest_neighbours_Å": {"Fe–F": 1.93, "Na–F": 2.21}, "neighbours": {"Na1": "6 F (2 at 2.21, 2 at 2.27 and 2 at 2.28 Å) [NaF₆ octahedron, angles 84 to 96°]", "Na2": "8 F at 2.28 to 2.96 Å [1 more F at 3.36 Å]", "Fe": "6 F (2 at 1.93 and 4 at 1.95 Å) [FeF₆ octahedron]", "F1": "1 Fe at 1.93 Å and 4 Na (2 at 2.21 to 2.29 and 2 at 2.62 to 2.74 Å)", "F2": "1 Fe at 1.95 Å and 4 Na (3 at 2.27 to 2.51 and 1 at 2.96 Å)", "F3": "1 Fe at 1.95 Å and 3 Na (2 at 2.28 and 1 at 2.32 Å)"}, "shortest_distances_of_other_pairs_Å": {"Na–Na": 3.16, "Na–Fe": 3.22}, "lowest_mixture_of_other_formulas": [{"formula": "Na2FeF5", "space_group": "C2/c", "share_of_atoms": 0.8, "formation_energy_eV_per_atom": -2.85, "structure_is_from": "Alexandria"}, {"formula": "NaF", "space_group": "Fm-3m", "share_of_atoms": 0.2, "formation_energy_eV_per_atom": -2.962, "structure_is_from": "the Materials Project"}], "energy_above_that_mixture_meV_per_atom": -31}, "measured": ["Measured at an unlisted temperature, in space group P2_1: a = 5.514 Å, b = 5.734 Å, c = 7.973 Å and β = 90.42° (Doklady Akademii Nauk SSSR 257, 105, 1981; COD 1530372). The relaxed volume is 2.1% smaller. The relaxed crystal is more symmetric than the measured one: its cell's shape differs by strains of up to 0.6%, and its atoms are displaced by up to 0.09 Å.", "Measured on Na3FeF6 (P21): volume 12.60 Å³/atom (diffraction)."], "notes_on_the_results": {"notes": ["The lowest orders that were compared lie within 1 meV per magnetic atom of each other, so in this method the crystal would order only below about 10 K, if at all, unless other pairs of spins couple more strongly.", "The crystal's relaxation began in space group P2_1 with 20 atoms in the primitive cell, and ended within 0.03 Å of the higher symmetry of space group P2_1/c.", "Through its 6 F, Na1 shares faces with 2 Na, edges with 4 Na, and corners with 2 Na (Na–F–Na 113°) and 6 Fe. Through its 8 F, Na2 shares faces with 1 Na and 1 Fe, edges with 6 Na and 2 Fe, and corners with 7 Na and 1 Fe. Through its 6 F, Fe shares faces with 2 Na, edges with 4 Na, and corners with 8 Na.", "Another structure of this formula, one built by analogy with a form of Rb₃FeF₆, in space group Fm-3m, lies 98 meV per atom above the crystal.", "The relaxed crystal is itself among the listed phases, and the Materials Project or the COD lists a sample in its space group.", "The magnetic order is undecided, since the lowest states are too close to rank with confidence.", "Occupations of the d shells' natural orbitals, out of 1 for each spin, with U = 2.5 eV on Fe: Fe, majority 1.00 × 2, 0.99 × 3 and minority 0.21, 0.20, 0.08 × 3.", "The band gap is direct, at the zone-boundary point k = (0, 0, 0.5). Here k is in the reciprocal axes of the conventional cell."]}, "run_times": {"relaxation_and_ground_state": ["r²SCAN+U single point, 7 runs (20 atoms): from 13 s (36 k-points, spin-polarised, light settings) to 38 s (48 k-points, spin-polarised, light settings) on 4 vCPUs (AMD EPYC), summing to 2.4 min.", "r²SCAN+U single point, 7 runs (spin-polarised, light settings): from 7 s (20 atoms, 36 k-points) to 15 s (40 atoms, 18 k-points) on 16 vCPUs (AMD EPYC), summing to 82 s.", "r²SCAN+U relaxation, 6 runs (spin-polarised): from 18 s (20 atoms, 36 k-points, 6 steps) to 2.6 min (40 atoms, 96 k-points, 2 steps) on 16 vCPUs (AMD EPYC), summing to 5.2 min.", "r²SCAN+U single point with band energies, 2 runs (20 atoms, 160 k-points, spin-polarised): 48 s (bands at 58 k-points) and 70 s (bands at 151 k-points) on 16 vCPUs (AMD EPYC).", "Together these used 2.4 vCPU-hours."]}}